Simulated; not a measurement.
{"step": "SiHCl3* → SiHCl2* + Cl*", "covered_by": "acac*, 3 in the cell, or 1.9 a nm²", "abbreviations": {"acac": "acetylacetonate, C5H7O2"}, "face": "NiSi(111)", "about": "Part of a network of reactions for the thermal atomic layer deposition of NiSi on itself. The slab was cut from the crystal at rev-vdW-DF2's lattice (a = 5.156, b = 3.364, c = 5.600 Å), and is 8.2 Å thick, with its lowest 57% of atoms held and Ni and Si outermost. In rev-vdW-DF2 it had the lowest surface energy, by only 1 to 3%, of 39 endings of 9 low-index faces that aren't polar, each in its smallest cell, at chemical potentials midway between those of the film's equilibria with its two neighbouring solids. In rev-vdW-DF2's tests of this slab with Cl, CO and an adatom, a finer k-mesh than the energies' moved an energy of adsorption by up to 0.01 eV (0.8%), a wider cell (where the site was the same) by 0.009 eV (0.7%), and more held layers by 0.03 eV (2.3%), where the percentages are of those energies' mean size.", "method": "Plane-wave PAW DFT in our DFT code. rev-vdW-DF2 made the structures and vibrations, from starts that learned potentials proposed, and r²SCAN+rVV10, optB88-vdW and RPBE are single points on those structures. optB88-vdW is close kin to rev-vdW-DF2, so their agreement shows little. RPBE has no dispersion, so it binds large fragments too weakly, to the slab and to each other. A star marks what is adsorbed. Energies are electronic, with no zero-point energy unless they say so. PET-MAD ran with D3 dispersion. The slab is Ni56Si64, with its lowest 68 atoms held, in a cell of 1.54 nm² by 27.5 Å, with a dipole correction. Its k-mesh is 2×2 shifted for structures and 3×3 shifted for energies, which are extrapolated from a Gaussian smearing of 0.2 eV. Each energy had a search for lower electronic states. rev-vdW-DF2's also tested for a magnet, and the other methods have spin only where it found one. In a bond or a structure the slab's atoms are marked (s) and the layer's (l), and z is from the slab's highest atom under the layer alone. Atoms count as bonded within 1.22 times the sum of their covalent radii plus 0.1 Å, and hollows of different stacking aren't told apart. Wavenumbers are with the slab held still, so by the reduced mass the stretch of a bond to one of its atoms is too low, by up to about half where that atom is much the lighter. The layer is held still too, so the stretch of a heavy atom's bond to one of its light atoms can be several times too low. The layer's copies are spectators, and whatever the equation names is added to them. Every structure has that same count, which stay whole on the slab but are arranged anew, and its energy is taken against the layer alone, as its own search arranged it, which needn't be the lowest way. What is added can squeeze the spectators into the rest of a small cell, which can cost more than on a wide face at this coverage. Only a metal atom that is added, bare or in a complex, may bond to spectators, and not if one of its ligands is their like. Any other bond to one counts as another species, and so as another step. Whether such a layer would form, or last at a process's temperature, isn't tested here. Each reactant and product is at its lowest found, in a cell of its own with the whole layer. But SiHCl3* was sought by landing the free molecule, so a lower form may lie behind a barrier. A path may pass through such a form, and the values still count from the given one.", "the_layer_alone_in_rev-vdW-DF2": {"copies_by_their_bonds": {"C to 1 Ni; C to 1 Si; O to 1 Si (×2)": 2, "C to 1 Si (×2); O to 1 Ni; O to 1 Si": 1}}, "search": "The learned potential PET-MAD began 18 scans and 40 guesses with the bonds half made, tried tops in 96 further arrangements of the spectators, and refined the lowest. DFT tried 3 of its lowest paths, and a lower one may exist. Moves between sites, of the spectators too, are taken to be faster than the step.", "known_errors": ["Against 15 barriers of small molecules on Ru, Rh, Ir and NiAl, derived from measurements (three are those of functionals that match molecular beams, one of them RPBE), the mean absolute error was 0.41 eV (46% of the mean size) in rev-vdW-DF2, 0.50 (55%) in r²SCAN+rVV10, 0.35 (39%) in optB88-vdW and 0.16 (18%) in RPBE. On average rev-vdW-DF2 put the 7 from the gas 0.56 eV (77%) too low, the 5 splittings on the surface 0.29 eV (31%) too low and the 3 recombinations 0.28 eV (22%) too high. In rev-vdW-DF2, 29 differences between them of over 0.2 eV (0.87 on average) were 58% off, and 86% had the right sign. So rev-vdW-DF2 missed our pass mark (0.2 eV and 25%, with differences under 50% off and 85% right in sign). RPBE met it. Trends between faces are barely tested. No measured case had a halogen, a precursor or a large ligand, or was on Mo or a silicide.", "That check is of clean faces. Among spectators only two values were checked, water's binding among O on Ru and CO's barrier to burning among O on Rh (with 0.44 of a layer, against the measured 0.5), and the mean absolute error was 0.18 eV (20% of the mean size) in rev-vdW-DF2, 0.33 (37%) in r²SCAN+rVV10, 0.18 (21%) in optB88-vdW and 0.27 (30%) in RPBE. These are too few for a pass.", "A lower arrangement may exist. A fragment that is no step's reactant has seldom had such a start.", "Of 161 random states and tops on covered faces, a search twice as long from another seed found one lower by over 0.1 eV for 29 (18%), by 1.12 eV at most, and only a higher one for 25. It found one for 1 of the 2 that had none.", "In 14 random cases with no spin in the narrower cells, VASP's r²SCAN+rVV10 gave the saddles' heights over their two ends within 0.008 eV of this program's on average (1.0% of their mean size), and 0.04 eV at worst."], "outcome": "On the lowest proposed path DFT couldn't converge this step's saddle, so the barrier is only an estimate, which may be too high or too low. The top is no stationary point: DFT relaxed it with its reacting coordinates held where PET-MAD's path was highest, and with springs on any other bond within the adsorbate that was about to part. Its distances from the slab were held too, as a first relaxation slid away from that point or was otherwise unsound. ", "reaction_energy_eV": {"covered": {"rev-vdW-DF2": -1.18, "r²SCAN+rVV10": -1.33, "optB88-vdW": -1.15, "RPBE": -0.85, "range": "0.48 eV, 43% of their mean size (0.18 eV without RPBE)", "signs": "agree"}, "clean": {"rev-vdW-DF2": -1.39, "r²SCAN+rVV10": -1.56, "optB88-vdW": -1.38, "RPBE": -1.21}}, "in_rev-vdW-DF2": {"apart": {"SiHCl3*": "it lies clear of the slab", "Cl*": "Cl to 1 Si", "SiHCl2*": "Si to 1 Si"}, "at_the_top": {"bonds_to_the_slab_Å": {"Si2–Ni(s)": [2.7], "H3–Ni(s)": [1.61]}, "own_bonds_Å": {"Cl1–Si2": 2.06, "Si2–H3": 1.63, "Si2–Cl4": 2.08, "Si2–Cl5": 2.08}, "bader_charge_e": -0.17, "bader_charges_e": {"Cl1": -0.73, "Si2": 2.5, "H3": -0.49, "Cl4": -0.73, "Cl5": -0.71}, "work_function_eV": {"the_layer_alone": 3.85, "with_it": 4.03}, "wavenumbers_cm-1": "98i 35 56 74 99 118 152 180 217 403 496 523 542 1192 1441", "to_the_nearest_spectators_Å": ["Cl4–H(l) 2.89", "Cl5–O(l) 2.94", "Cl5–H(l) 3.02"]}}, "notes": ["Some of the clean face's values are from a cell of another width.", "In RPBE the reactant lies above the free molecule at this structure, so barriers and rates from that state mean little there."], "run_times": ["a search for a fragment's layers with the learned potential PET-MAD (190 atoms): 1,984 s on 16 vCPUs (AMD EPYC).", "anneals by molecular dynamics, and relaxations with a learned potential, and not DFT (162 atoms): 159 s on one shared H100.", "relaxations with a learned potential, and not DFT (162 atoms): 2 s on one shared H100.", "rev-vdW-DF2 relaxation of a slab in our DFT code, 4 runs (162 atoms): 160 to 664 s each on 16 vCPUs (AMD EPYC).", "rev-vdW-DF2 single point on a slab in our DFT code, with a search for lower electronic states, 3 runs (162 to 167 atoms): 80 to 1,185 s each on 16 vCPUs (AMD EPYC, Intel Xeon).", "a search for a fragment's poses with the learned potential PET-MAD (125 atoms): 744 s on 16 vCPUs (Intel Xeon).", "a search for a step's saddles with the learned potential PET-MAD, 2 runs (125 to 167 atoms): 2,302 to 7,779 s each on 16 vCPUs (Intel Xeon).", "a search for a fragment's poses among spectators with the learned potential PET-MAD (167 atoms): 830 s on 16 vCPUs (AMD EPYC).", "rev-vdW-DF2 search for a saddle and its ends in our DFT code, with the learned potential PET-MAD choosing the steps, 2 runs (167 atoms): 9,194 to 12,713 s each on 16 vCPUs (AMD EPYC, Intel Xeon).", "r²SCAN+rVV10 single point on a slab in our DFT code, with a search for lower electronic states, 2 runs (162 to 167 atoms): 442 to 1,002 s each on 16 vCPUs (AMD EPYC, Intel Xeon).", "optB88-vdW single point on a slab in our DFT code, with a search for lower electronic states, 2 runs (162 to 167 atoms): 122 to 144 s each on 16 vCPUs (AMD EPYC, Intel Xeon).", "RPBE single point on a slab in our DFT code, with a search for lower electronic states, 2 runs (162 to 167 atoms): 87 to 146 s each on 16 vCPUs (AMD EPYC, Intel Xeon).", "rev-vdW-DF2 relaxation of a held top in our DFT code, with the learned potential PET-MAD choosing the steps (167 atoms): 240 s on 16 vCPUs (Intel Xeon).", "rev-vdW-DF2 force constants of an adsorbate by finite differences in our DFT code (167 atoms): 1,341 s on 16 vCPUs (Intel Xeon)."]}